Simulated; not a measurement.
{"molecule": "V(O)Et3", "what": "The cross section and rate for the ionisation of triethyloxovanadium by electrons, with its polarisability, in the gas", "formula": "C6H15OV", "ligands": {"Et": "ethyl"}, "about": "Each species is calculated as one molecule in vacuum, in its lowest form found. Molecules are chosen to fill series, and some have never been made.", "series": ["The ions of V(O)X3, in the gas"], "method": {"structure": "The lowest form found of the neutral, a singlet, from starts that the learned potential OrbMol-v2 proposed. It was relaxed in ωB97X-D3(BJ), in PySCF.", "cross_section": "The binary-encounter-Bethe (BEB) model of Kim and Rudd (Phys. Rev. A 50, 3954), a formula with no fitted constant, on the binding and kinetic energies of Hartree–Fock orbitals from PySCF 2.15.1. Those are in def2-TZVP. The level with the largest share (52%) of the orbital that ωB97X-D3(BJ)'s ion lacks is moved to ωB97M-V's vertical ionisation energy, as is any that lies above that, and the others keep Hartree–Fock's energies, which are often too deep. The rates depend strongly on those levels, so they're rougher than the peak. It's the total over all the ions that a collision gives, but leaves out excitation followed by autoionisation. Orbitals of like energies are listed together. Atoms beyond Ne have that basis uncontracted, and SBKJC core potentials, after Huo and Kim (Chem. Phys. Lett. 319, 576). Ionisation from those cores is left out.", "on_G₀W₀'s_levels": "The same sum, on ωB97X-D3(BJ)'s orbitals in that basis, with their binding energies from PySCF's G₀W₀ (density-fitted, by analytic continuation), and with no level moved. Each estimates a band of the photoelectron spectrum, without spin–orbit coupling, though beyond about 20 eV a real band often breaks up into satellites. Levels that DFT puts deeper than 40 eV only keep DFT's energies, and are marked so. A level's make-up is Löwdin's, in the free atoms' orbitals.", "dipole_and_polarisability": "ωB97M-V without its VV10 term, in PySCF, with all electrons in x2c-TZVPPall and diffuse functions. The polarisability is the electronic part alone, from the dipole in small static fields."}, "checks_against_measurements": ["On 1 measured peak cross section of a transition metal's compound, BEB on Hartree–Fock's levels is off by 0.30 Å² (2.0%), but that is too few to judge. BEB on G₀W₀'s levels is off by 9.7%.", "The rates, and the cross sections away from the peak, aren't checked.", "On 23 measured first photoelectron bands of transition metals' compounds (mostly closed shells), G₀W₀ is off by a mean of 0.25 eV (2.6%) and at most 0.7 eV, which passes the limit of 5% that was set beforehand. Their deeper levels aren't checked.", "On 16 measured polarisabilities (of hydrides, halides, three metallocenes and OsO4), ωB97M-V is off by a mean of 0.31 Å³ (3.6%), which passes the limit of 6% that was set beforehand, as do its trends. It had no case like this one, so this counts as unchecked."], "doubts": ["Some of these results are doubtful; see the notes after them."], "vertical_ionisation_energy_eV": {"ωB97M-V": 9.35, "PBE0-D3(BJ)": 9.06, "r²SCAN-D4": 8.87, "B2GP-PLYP-D3(BJ)": 9.54}, "Hartree–Fock_orbitals_[binding_eV,kinetic_eV,electrons]": [[10.8, 33.8, 2], [10.9, 51.9, 4, "moved to the ionisation energy"], [13.2, 52.7, 4], [13.6, 32.6, 4], [13.8, 32.3, 2], [14.1, 53.2, 2], [14.3, 46.9, 2], [14.4, 35.3, 2], [14.6, 45.7, 2], [15.7, 28.4, 4], [16.2, 25.7, 4], [16.8, 23.5, 4], [22.7, 34.2, 6], [27.7, 34.9, 6], [32.8, 85.6, 2], [58.6, 75.1, 6], [91.4, 41.5, 2], [305.4, 435.9, 12], [559.1, 794.6, 2]], "BEB_cross_section_Å²": {"10 eV": 0.143, "12 eV": 0.743, "15 eV": 2.25, "20 eV": 6.75, "30 eV": 13.6, "50 eV": 19.6, "70 eV": 21.1, "100 eV": 20.9, "200 eV": 16.9, "500 eV": 10.1, "1000 eV": 6.14}, "its_peak": {"eV": 78, "Å²": 21.2}, "BEB_rate_coefficient_for_Maxwellian_electrons_m³_per_s": {"kT = 2 eV": {"value": 4.2e-16, "with_the_methods'_highest_and_lowest_ionisation_energies": [3.9e-16, 5.2e-16]}, "kT = 3 eV": {"value": 3.5e-15, "with_the_methods'_highest_and_lowest_ionisation_energies": [3.4e-15, 4e-15]}, "kT = 5 eV": {"value": 2.4e-14, "with_the_methods'_highest_and_lowest_ionisation_energies": [2.4e-14, 2.6e-14]}, "kT = 10 eV": {"value": 1.4e-13, "with_the_methods'_highest_and_lowest_ionisation_energies": [1.3e-13, 1.4e-13]}}, "on_G₀W₀'s_levels": {"G₀W₀_levels_[binding_eV,kinetic_eV,electrons,make-up]": [[9.6, 56.4, 4, "54% C 2p, 26% V 3d"], [9.8, 36.3, 2, "64% C 2p"], [11.9, 55.4, 4, "48% O 2p, 22% C 2p"], [12.4, 60.7, 2, "39% O 2p, 25% C 2p"], [12.5, 41.6, 4, "40% C 2p, 34% H 1s"], [12.8, 34.1, 2, "46% C 2p, 38% H 1s"], [13.2, 37.6, 6, "64% C 2p"], [14.5, 27.5, 2, "65% C 2p, 28% H 1s"], [14.5, 30.7, 2, "63% C 2p, 25% H 1s"], [15.0, 26.3, 4, "64% C 2p, 29% H 1s"], [15.5, 24.0, 4, "63% C 2p, 30% H 1s"], [20.0, 35.0, 6, "39% C 2s, 36% H 1s"], [23.9, 35.8, 6, "61% C 2s, 29% H 1s"], [27.1, 87.5, 2, "83% O 2s"], [49.7, 73.8, 6, "97% V 3p", "DFT's"], [77.2, 40.8, 2, "95% V 3s", "DFT's"], [279.4, 435.5, 12, "99% C 1s", "DFT's"], [522.9, 793.8, 2, "100% O 1s", "DFT's"]], "BEB_cross_section_Å²": {"10 eV": 0.117, "12 eV": 0.819, "15 eV": 3.19, "20 eV": 8.55, "30 eV": 16.3, "50 eV": 22.6, "70 eV": 24.0, "100 eV": 23.5, "200 eV": 18.9, "500 eV": 11.2, "1000 eV": 6.79}, "its_peak": {"eV": 76, "Å²": 24.1}, "BEB_rate_coefficient_for_Maxwellian_electrons_m³_per_s": {"kT = 2 eV": 5.4e-16, "kT = 3 eV": 4.5e-15, "kT = 5 eV": 3.1e-14, "kT = 10 eV": 1.6e-13}, "agreement": "Its first level, at 9.54 eV, is 2% above ωB97M-V's vertical ionisation energy. Its peak is 13% above that on Hartree–Fock's levels, and its rate at kT = 3 eV is 29% above theirs."}, "in_ωB97M-V": {"dipole_moment_D": 2.67, "mean_polarisability_Å³": 17.9}, "atoms_in_ωB97X-D3(BJ)_Å": "V 0.000 0.000 0.000; O 1.514 0.134 0.331; C 0.048 -2.567 1.602; C -0.765 -1.312 1.302; H 0.229 -3.156 0.688; H -0.463 -3.231 2.321; H 1.031 -2.305 2.022; H -0.918 -0.691 2.207; H -1.770 -1.548 0.897; C -1.569 -0.631 -2.405; C -0.138 -0.720 -1.871; H -2.295 -1.114 -1.728; H -1.673 -1.127 -3.385; H -1.891 0.415 -2.538; H 0.199 -1.769 -1.766; H 0.590 -0.214 -2.527; C -2.345 1.672 0.462; C -0.849 1.810 0.164; H -2.846 0.970 -0.227; H -2.521 1.305 1.486; H -2.873 2.636 0.367; H -0.328 2.451 0.892; H -0.669 2.241 -0.841", "notes_on_the_results": {"doubts": ["In the reference determinant of B2GP-PLYP-D3(BJ), V(O)Et3⁺ at the neutral's structure is a mixture of spins (⟨S²⟩ is 1.08, against 0.75 for a pure doublet), which makes B2GP-PLYP-D3(BJ) less sure."]}, "run_times": ["ωB97X-D3(BJ) relaxations of a neutral species, with its vibrations, and its single points in four functionals and with spin–orbit coupling, and its ions at that structure, its Hartree–Fock orbitals and its dipole in small fields, in PySCF (23 atoms): 2,041 s on 8 vCPUs (AMD EPYC).", "ωB97X-D3(BJ) single points of a neutral and its cation, with the neutral's Hartree–Fock orbitals and G0W0 levels, in PySCF (23 atoms): 232 s on 8 vCPUs (AMD EPYC)."]}